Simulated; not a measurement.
{"formula": "BaSiO3", "space_group": "P2_12_12_1", "property": "barrier to an ion's migration", "of": {"ion": "Ba", "charge": 2, "mechanism": "vacancy", "path": "the easiest that leads in all three directions"}, "method": {"name": "r²SCAN in a supercell, on paths from nudged elastic bands in the learned potential PET-MAD", "program": "The DFT code, with UPET 0.3.1 and ASE 3.30 for the paths", "known_error": "For doubly charged ions in crystals without moments we have compared only four barriers with measurements, which plain r²SCAN missed by 0.1 to 0.3 eV, three of them too low."}, "notes": ["The barrier is the least energy, above the lowest form of one isolated vacancy, at which the hops that were found join into one network in three directions. The energy to make the vacancy, its binding to other defects, and zero-point motion are left out.", "The supercell has 80 atoms and repeats every 10.8 Å, with the crystal's lattice held. The vacancy is made by removing Ba²⁺, against a uniform background charge, so no polaron goes with it.", "The potential's own figures and the size corrections come from structures that the learned potential PET-MAD relaxed and DFT didn't. The potential was trained on r²SCAN, and has no notion of charge.", "Each energy has its own size correction, for the strain between the defect and its periodic copies, which the potential finds in a cell of 320 atoms. By a sum over point charges, the charge's interaction with its copies makes the barrier too high by about 0.6 eV divided by the static permittivity, which wasn't calculated.", "The search follows a limited number of forms and hops, and can miss a lower path.", "Fixed settings of the search for hops, unless a run says otherwise: BFGS relaxes the defect's forms to 0.015 eV/Å or for 150 steps, whichever comes first. Each hop is first relaxed halfway along, in up to 5 of the roomiest ways past the atoms in between. Only hops that may bear on a barrier, and a few more, get a band, by one of those ways. Another way gets one only if its middle lies below that band's top, so a lower way can be missed. A band starts with 5 to 9 images between its ends, and has springs of 1 eV/Å² and the improved tangent. FIRE moves it to 0.3 eV/Å or for 25 steps, and then, with its top image climbing and looser limits for the others, to 0.04 eV/Å or for 80 steps. A band that passes a resting place is split there. A top image that hasn't settled is then moved on its own, by BFGS. A hop is given up if its ends relax to other places, if over 0.12 eV/Å is left on its top image, or if an atom jumps over 2.2 Å between images. In a larger cell BFGS relaxes each form and saddle to 0.01 eV/Å or for 110 steps, with a saddle kept from moving along its band. Any band still running 120 minutes into the search is stopped, and so is any relaxation at 180 minutes.", "Fixed settings of DFT's correction of a hop: it takes up to 10 quasi-Newton steps, which start from the potential's force constants and move no atom over 0.2 Å. They end once the next is predicted to change the energy by under 0.02 eV, or 0.06 after the last that is allowed, and that change is added. A saddle whose first forces reach 0.15 eV/Å (rms) is also tested by a step off it, if any step is left.", "The remaining notes are on the crystal's structure and ground state.", "A real form can lie above another if it is made at high pressure or temperature. DFT can also misrank two forms, as r²SCAN puts rutile above anatase, and hcp Co above bcc.", "The gap in r²SCAN is typically 20 to 30% too narrow, by our tests."], "structure": {"cell": {"a": 4.589, "b": 5.618, "c": 12.475}, "sites": [["Ba", "4a", 0.229, 0.1867, 0.1426], ["Si", "4a", 0.1759, 0.8004, 0.9266], ["O", "4a", 0.1771, 0.2794, 0.5434], ["O", "4a", 0.2408, 0.0762, 0.904], ["O", "4a", 0.2436, 0.6141, 0.8329]], "relaxed_in": "r²SCAN", "starting_structure": "a calculated one from the Materials Project"}, "values": {"barrier_in_all_three_directions_eV": 1.22, "hops_calculated_in_DFT": [{"between": "two Ba sites", "length_Å": 4.29, "saddle_above_the_lowest_form_eV": 1.22}], "neighbours_of_the_moving_ion": {"at_the_limiting_saddle": "6 O at 2.57 to 2.95 Å and 4 Si at 3.09 to 3.44 Å", "nearest_other_atom_there": "O at 3.14 Å", "nearest_O_there_had_they_not_moved": "1.88 to 3.26 Å", "nearest_O_when_it_is_on_its_lattice_site": "7 at 2.63 to 3.04 Å"}, "size_correction_in_the_barrier_eV": -0.13, "by_the_learned_potential_alone": {"barrier_in_all_three_directions_eV": 1.36, "energies_along_the_limiting_hop_without_size_correction_eV": [0.02, 0.2, 0.3, 0.91, 1.49, 0.95, 0.42, 0.12, 0.0], "limiting_hop_bows_by_Å": 0.2}}, "ground_state": {"method": "r²SCAN", "program": "dft", "energy_above_hull_meV_per_atom": 15, "magnetic_order": "none"}, "notes_on_the_results": {"notes": ["The potential, which knows no charge, moves other atoms by over 0.7 Å, so r²SCAN also started the charged vacancy without that move. Those atoms ended in about the same places from both starts, which needn't be where the potential has them.", "The path also needs 1 other kind of hop, with a lower saddle, which this calculation left to the potential.", "On the potential's vacancy and saddle, r²SCAN found forces of 0.12 eV/Å (rms). Relaxing them in r²SCAN moved atoms by up to 0.08 Å. That took 1 step for the vacancy and 1 step for the saddle.", "Of 5 candidate hops, the potential has a finished band for 4. With no correction for the cell's size, it has the limiting hop's top at 1.49 eV. The lowest hops that this calculation left to the potential are one of 4.41 Å, with its top at 1.00 eV; one of 4.61 Å, at 1.63 eV; one of 4.59 Å along a, at 1.70 eV. Those with no finished band include one of 5.62 Å along b, whose roughly relaxed middle lies at 2.93 eV.", "The easiest path, which crosses the crystal along b, takes 0.77 eV, by a calculation that rests partly on structures which only the potential relaxed.", "In the supercell the potential has 1.00 eV for the saddle that limits its own easiest path, and on the same structures, with no atom moved, a second potential, PET-OMat, has 0.91 eV.", "The remaining notes are on the crystal's structure and ground state.", "The crystal lies 15 meV per atom above another structure of this formula, one from the Materials Project in space group C2/c."]}, "run_times": {"this_property": ["The learned potential PET-MAD, relaxations and nudged elastic bands for a vacancy's hops, then single points of the smaller cell in PET-OMat (79 atoms, at least 4 paths, minima and saddles relaxed again with 319 atoms): 12 min on 16 vCPUs (AMD EPYC).", "The learned potential PET-MAD, finite-difference Hessian to precondition DFT's steps, 3 runs (79 atoms): 63 s to 1.8 min each on 4 vCPUs, summing to 4.3 min.", "r²SCAN single point, 9 runs (79 atoms, 1 k-point, charged cell): 22 to 30 s each on 4 vCPUs (AMD EPYC), summing to 4.0 min.", "Together these used 3.8 vCPU-hours."]}}